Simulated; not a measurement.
{"formula": "Ba2BiTe", "space_group": "Cmcm", "property": "band gap", "method": {"name": "HSE06, without phonons or spin–orbit coupling", "program": "dft", "known_error": "In our tests HSE06 left no gap in two magnets that are measured to have one of about 1 eV or more."}, "notes": ["The calculation keeps the crystal's symmetry, so it could miss a gap that needs orbitals or charges to order, or atoms to pair.", "The remaining notes are on the crystal's structure and ground state.", "r²SCAN+rVV10 can give a metal moments that are too large, or that the real one lacks, and can choose the wrong order."], "caution": "The crystal's structure or ground state is in some doubt; see the notes after the results.", "values": {"band_gap_eV": 0.0, "sizes_of_the_largest_moments_within_atomic_spheres_μB": {"Bi": 0.4}}, "structure": {"cell": {"a": 4.97, "b": 27.119, "c": 5.074}, "sites": [["Ba", "4c", 0, 0.0611, 0.25], ["Ba", "4c", 0, 0.3159, 0.25], ["Bi", "4c", 0, 0.4546, 0.25], ["Te", "4c", 0, 0.1878, 0.25]], "relaxed_in": "r²SCAN+rVV10", "starting_structure": "a calculated one from the Alexandria database"}, "ground_state": {"method": "r²SCAN+rVV10", "program": "dft", "energy_above_hull_meV_per_atom": 89, "band_gap_eV": 0.0, "band_gap_with_spin_orbit_eV": 0.0, "magnetic_order": "antiferromagnetic"}, "notes_on_the_results": {"notes": ["The bands touch, cross or nearly do, so any gap is under 0.05 eV.", "The band edges aren't followed once the gap has closed, so how far the bands overlap or have crossed is unknown.", "The remaining notes are on the crystal's structure and ground state.", "The ground state's bands, in r²SCAN+rVV10, touch or overlap only slightly, and that functional can close a real gap.", "Spin–orbit coupling takes the ground state's density of states at the Fermi level from 0.10 to 0.31 per eV per atom.", "The moments vanish in a run with spin–orbit coupling, so the magnetic order that is given may exist only without it."]}, "run_times": {"this_property": ["HSE06 single point with band energies (16 atoms, 18 k-points, bands at 13 k-points, spin-polarised): 64 s on 32 vCPUs (AMD EPYC)."]}}